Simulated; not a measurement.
{"defect": "a vacancy of O", "passivant": "2 H", "place": "0.5 Å into the ZnO from interface 1, ZnO(11-20) under amorphous Al₂O₃", "stack": "amorphous Al₂O₃ on ZnO(11-20)", "series": ["the passivants of one O vacancy (at O203, a vacancy of O) in a stack of amorphous Al₂O₃ on ZnO(11-20), by the passivant"], "model": "The clean cell has 253 atoms and is 11.2 × 10.4 Å in the plane. It repeats 13 Å of ZnO and 12 Å of amorphous Al₂O₃, with no vacuum. The periodic stack has 13 Å of ZnO(11-20), at its own lattice, and 12 Å of amorphous Al₂O₃, with two abrupt interfaces and no hydrogen. The glass was melted and quenched between the crystal's faces, with springs to keep the crystal whole, on the learned potential NEP89, and then annealed on the learned potential PET-MAD, while a restraint kept the layers from polarising along the normal. This one was chosen from 8 that r²SCAN relaxed, by their energies, gaps, built-in fields and odd coordinations. r²SCAN aged it by keeping whichever of 210 local disturbances lowered it without ordering the glass further, and relaxed its atoms and its period. One that lowered it by 0.3 eV, at rough settings, wasn't kept. It is one model of many possible local structures. The disorder of so small a cell leaves a built-in field of about 0.7 V/nm in the film, in HSE06, which shifts its levels with depth.", "method": "Plane-wave PAW DFT in our DFT code, with waves that fade out about a cutoff of 510 eV and end at 561, the one k-point (¼, ¼, ¼) and 0.01 eV of Gaussian smearing. The meta-GGA r²SCAN and the screened hybrid HSE06 each relaxed all the atoms, at a fixed lattice. The learned potential PET-MAD, which knows no charge, relaxed 58 starts of the bare defect and 64 with the passivant, and proposed their forms. Rough neutral single points, and then the relaxed states' orbitals, suggested which charges could be stable with the Fermi level between about 0.0 and 4.1 eV on HSE06's scale below. No charge past ±4 was tried, nor past ±2 in a cell that differs from the clean one only by an O atom or an added H. r²SCAN relaxed the likeliest forms, and any that were built by rule, with the charge +2, +1, 0, −1 or −2 when bare and +4, +3, +2, +1 or 0 with the passivant. In each charge that the bare defect or the passivated one held, it also relaxed any new form among the lowest two that another learned potential found from those forms and 32 or more distortions. For the bare and the passivated defect that search had two rounds, whose starts and forms are counted together, repeats included. The second had more and other distortions, and handed up to twice as many forms to r²SCAN. Since the first binding energies suggested that the two cells had settled differently, each was then also started from the other's stable states, with the passivant taken out or put in as ions. HSE06 relaxed the lowest of them, and further starts. Each charge's lowest state was then solved again with a free spin and a search for lower electronic states. A charge counts only if it stays at the defect, and its periodic images are removed by this study's own solution of Komsa and Pasquarello's model for layered dielectrics. The single points are only of the charges that HSE06 holds. So small a cell can't show a shallow level. A layer's band edges are calculated apart, in the same functional on a k-mesh, and lined up by the potential at its inner atoms. They are the bulk material's, and lack a thin layer's confinement, though a monolayer's are those of the lone sheet. A crystal's have r²SCAN's shift from spin–orbit coupling, which nothing else has, and a glass's lie in the tails of its bands. No energy has vibrations or temperature.", "known_errors": "Against 10 measured activation energies of H₂'s reaction with dangling bonds and of the H's loss, with zero-point terms, HSE06 was 0.35 eV off on average (16% of their size). That missed our marks, but beat predicting no change between like cases. The others' mean misses were: HISS 0.36 eV (17%), r²SCAN 0.39 eV (18%). At the Si and Ge of a channel, its barriers counted from H₂ in the gas were on average 0.33 eV too low (21%), and its energies to free an H atom 0.48 eV too high (18%). Some of the measured barriers count from H₂ dissolved in the oxide, which could move that first error by 0.1 eV (6%) either way. Those are all in Si, SiGe, SiC or SiO₂, and no other material's, passivant's or step's energy was checked. r²SCAN's anharmonic X–H stretches were on average 2.6% from 12 measured ones, some of them on free surfaces. That failed our check, as it did no better between like cases than predicting no change. Against 10 measured levels of dangling bonds at Si and SiC under SiO₂, HSE06 was 0.58 eV off on average (28% of the gap). That failed our check, as it did no better between like cases than predicting no change. On Si its +1/0 levels were on average 0.31 eV too low (28%), and its 0/−1 levels 0.13 eV too high (12%). On SiC those of a C adatom over a second-layer C, which may not be the measured centre, were 2.01 eV too high (62%). Against 46 measured levels of main-group defects in bulk crystals, placed in the middle of such stacks' channels, HSE06 gave a value for 43, and was 0.13 eV off on average (7% of the gap). That missed our marks, but beat predicting no change between like cases. Against 24 measured levels of transition metals placed likewise, HSE06 was 0.18 eV off on average (13% of the gap). That passed our check. Against 9 measured levels in insulators, which are less surely assigned, HSE06 gave a value for 7, and was 0.54 eV off on average (8% of the insulator's calculated gap), mostly too low. That missed our marks, but beat predicting no change between like cases. Against 36 measured valence offsets at insulators, HSE06 was 0.73 eV off on average (36% of their size), mostly too low. That missed our marks, but beat predicting no change between like cases. HSE06's isotropic hyperfine couplings were a median of 22% from 9 measured ones. That missed our marks, but beat predicting no change between like cases. This stack's HSE06 barrier for holes from ZnO into amorphous Al₂O₃, as a mean over its interfaces, is 0.93 eV (85%) under the median of 2 laboratories' measurements. A 4×4 k-mesh moved r²SCAN's formation energies of seven defects by up to 0.03 eV (about 1%) in a stack on Si that is 12 Å wide, and a Si vacancy's by 0.18 eV (about 5%) in one of 11 Å. The search for forms had one round unless the method says two, and it can miss a lower one, above all in a glass. After one round, a harder search put some charge over 0.1 eV lower in r²SCAN in 18 of 70 random defects, by 0.55 eV on average (19% of those formation energies) and up to 1.3. After two, a third round did so in 8 of 50 others, by 0.47 eV on average (23% of those formation energies) and up to 1.0. A state with fewer than two unpaired electrons had our DFT code's light search for lower electronic states, and its standard one lowered none of 180 such states. In 139 defects, VASP's r²SCAN levels on the same structures differed by 0.02 eV on average (0.8% of the first layer's HSE06 gap). In 73 cases drawn at random, a wider search from another seed found a passivated form over 0.1 eV lower in r²SCAN for 21, by up to 3.44 eV (74% of its binding energy). In 69 cases, VASP's r²SCAN binding energy on the same structures differed by 0.03 eV on average (0.5%).", "notes": ["In HSE06's charge +4 the passivant has left the vacancy's neighbours, and bonds only to O250 and O127. That charge's energies and levels are those of the open vacancy with the passivant beside it.", "In HSE06's charge +3 the passivant has left the vacancy's neighbours, and bonds only to O250 and O127. That charge's energies and levels are those of the open vacancy with the passivant beside it.", "This site's other passivants may count from the higher form, so their energies needn't compare with these.", "The lone interstitial: In HSE06's charge +1 it brings the new bond O79–H254.", "In HSE06 the valence band of amorphous Al₂O₃ reaches into the gap of ZnO, to 0.27 eV, so a level or a Fermi level under that lies in that band.", "With the passivant: In r²SCAN charge +4 lies 0.64 eV lower, by its relaxation alone, once the defect has moved to a site nearby, which isn't counted here.", "With the passivant: In charge +4 it lies 0.8 Å into the amorphous Al₂O₃ from interface 1, ZnO(11-20) under amorphous Al₂O₃.", "With the passivant: In charge +3 it lies 0.7 Å into the amorphous Al₂O₃ from interface 1, ZnO(11-20) under amorphous Al₂O₃.", "With the passivant: At a level outside the gap of ZnO, one of the two charges would in time give its carrier to those bands. It stays at the defect here, since this thin cell's gap is wider or its own atoms hold it."], "conventions": "Edges, levels and orbitals count from each functional's own valence edge of ZnO, where that layer comes nearest to the bare defect, though a lone interstitial inside that layer counts from the edge at its own place. A built-in field makes that edge vary with depth, which moves any energy that changes the charge. A binding energy is what it takes to remove the passivant, and a reaction energy is negative where passivation gives energy off. An energy at an edge or at mid-gap has the Fermi level there in ZnO, and each defect in its lowest held charge. Atoms keep their numbers in the clean stack, added ones follow those, and z runs across the layers. Each near atom is at its periodic image nearest the defect, so a bond may cross the cell's edge. An IAO charge is an atom's charge in our DFT code's intrinsic atomic orbitals.", "band_edges_eV": {"HSE06": {"ZnO": {"valence": 0.0, "conduction": 2.52}, "amorphous Al₂O₃": {"valence": 0.27, "conduction": 5.71}}, "HISS": {"ZnO": {"valence": 0.0, "conduction": 3.44}, "amorphous Al₂O₃": {"valence": 0.19, "conduction": 6.7}}, "TASK": {"ZnO": {"valence": 0.0, "conduction": 2.21}, "amorphous Al₂O₃": {"valence": 0.07, "conduction": 6.18}}, "r²SCAN": {"ZnO": {"valence": 0.0}, "amorphous Al₂O₃": {"valence": 0.16, "conduction": 4.53}}, "G₀W₀ from HSE06, in the bulk crystal, on HSE06's scale, with no like correction to the defect's levels": {"known_error": "G₀W₀'s edges aren't shown to be better than the hybrids'. It has no vertex terms or vibrations, its gap of Si is 1.41 eV, or 26% over the 1.12 measured at room temperature, and a start from r²SCAN made seven crystals' gaps 6 to 15% narrower.", "ZnO": {"valence": -1.18, "conduction": 2.63}}}, "binding_energy_eV": {"against 2 free H atoms": {"with both in charge +2": {"HSE06": 6.41, "HISS": 6.44, "r²SCAN": 6.55}, "with both in charge +1": {"HSE06": 3.6, "HISS": 3.68, "r²SCAN": 3.96}, "with both in charge 0": {"HSE06": 4.54, "HISS": 4.77, "r²SCAN": 4.78}, "at the valence edge": {"HSE06": 9.09, "HISS": 10.15, "r²SCAN": 7.26}, "at mid-gap": {"HSE06": 6.57, "HISS": 6.71, "r²SCAN": 6.55}, "at the conduction edge": {"HSE06": 5.8, "HISS": 5.21, "r²SCAN": 6.55}}, "against 2 separate atoms of interstitial H, as found at one place 5.5 Å into the ZnO": {"at mid-gap, where HSE06 gives that the charge +1": {"r²SCAN": 1.8}, "at the conduction edge, where HSE06 gives that the charge +1": {"HSE06": 2.99, "r²SCAN": 3.03}}}, "reaction_energy_at_mid-gap_eV": {"exchanging atoms with H₂ molecules": {"HSE06": -2.04, "r²SCAN": -1.89}}, "effect on the gap of ZnO": {"bare, it has a deep level in the gap; with the passivant, it has a deep level in the gap, but in charge +4 the passivant has left the vacancy": ["HSE06", "HISS", "TASK"], "bare, it has the charge +2 across the gap, as a fixed charge or an ionised donor; with the passivant, it has a deep level in the gap, but in charge +4 the passivant has left the vacancy": ["r²SCAN"]}, "lowest_held_charges_as_the_Fermi_level_rises_through_that_gap": {"bare": {"HSE06": ["+2", "0"], "HISS": ["+2", "0"], "TASK": ["+2", "0"], "r²SCAN": ["+2"]}, "passivated": {"HSE06": ["+4", "+2"], "HISS": ["+4", "+2"], "TASK": ["+4", "+2"], "r²SCAN": ["+4", "+2"]}}, "charge_transition_levels_eV": {"bare": {"+2/+1, which are never the lowest together in HSE06": {"HSE06": 2.5, "HISS": 3.09, "TASK": 1.64, "r²SCAN": 1.53}, "+2/0": {"HSE06": 2.22, "HISS": 2.82, "TASK": 1.29}, "+1/0, which are never the lowest together in HSE06": {"HSE06": 1.93, "HISS": 2.56, "TASK": 0.94, "r²SCAN": 0.94}}, "passivated": {"+4/+3, which are never the lowest together in HSE06": {"HSE06": 1.7, "HISS": 2.25, "TASK": 0.62, "r²SCAN": 0.73}, "+4/+2": {"HSE06": 1.34, "HISS": 1.86, "TASK": 0.13, "r²SCAN": 0.35}, "+3/+2, which are never the lowest together in HSE06": {"HSE06": 0.98, "HISS": 1.47, "TASK": -0.35, "r²SCAN": -0.02}, "+2/+1, which are never the lowest together in HSE06": {"HSE06": 5.32, "HISS": 5.84, "TASK": 4.62, "r²SCAN": 4.13}, "+2/0": {"HSE06": 3.15, "HISS": 3.66, "TASK": 2.23, "r²SCAN": 2.13}, "+1/0, which are never the lowest together in HSE06": {"HSE06": 0.99, "HISS": 1.48, "TASK": -0.16, "r²SCAN": 0.12}}}, "agreement_of_the_functionals": {"spread_of_the_binding_energy_at_mid-gap": "0.16 eV, or 2% of HSE06's binding energy", "all_give_the_reaction_with_the_elements_one_sign": true}, "bare_at_mid-gap_in_HSE06": [{"charge": "+2", "net_spin_moment_mu_B": 0, "atoms": [{"atom": "Al133", "bonds_angstrom": {"O214": 1.732, "O188": 1.734, "O194": 1.748, "O222": 1.79}, "bond_angles_degrees": [91.8, 94.0, 103.0, 114.9, 116.4, 125.1], "iao_charge": 1.27, "iao_charge_in_the_clean_stack": 1.25}, {"atom": "Zn60", "bonds_angstrom": {"O250": 1.83, "O187": 1.937, "O100": 1.963}, "bond_angles_degrees": [102.1, 108.6, 146.7], "iao_charge": 1.48, "iao_charge_in_the_clean_stack": 1.5}, {"atom": "Zn62", "bonds_angstrom": {"O114": 1.863, "O122": 1.895, "O98": 1.903}, "bond_angles_degrees": [101.7, 124.0, 124.1], "iao_charge": 1.47, "iao_charge_in_the_clean_stack": 1.49}, {"atom": "Zn52", "bonds_angstrom": {"O96": 1.887, "O110": 1.897, "O105": 1.9}, "bond_angles_degrees": [115.3, 117.9, 121.9], "iao_charge": 1.43, "iao_charge_in_the_clean_stack": 1.46}, {"atom": "Al140", "bonds_angstrom": {"O243": 1.745, "O220": 1.755, "O123": 1.769, "O234": 1.771}, "bond_angles_degrees": [87.9, 97.8, 107.1, 112.4, 114.8, 126.7], "iao_charge": 1.35, "iao_charge_in_the_clean_stack": 1.33}, {"atom": "O215", "bonds_angstrom": {"Al167": 1.804, "Al178": 1.831, "Al148": 1.849}, "bond_angles_degrees": [89.7, 94.3, 135.1], "iao_charge": -0.9, "iao_charge_in_the_clean_stack": -0.91}, {"atom": "Al150", "bonds_angstrom": {"O206": 1.709, "O241": 1.764, "O128": 1.795, "O224": 1.877}, "bond_angles_degrees": [95.7, 97.8, 107.5, 112.8, 115.7, 123.4], "iao_charge_in_the_clean_stack": 1.22}, {"atom": "O250", "bonds_angstrom": {"Zn60": 1.83, "Zn61": 1.866, "Zn55": 1.923}, "bond_angles_degrees": [108.0, 121.0, 124.4], "iao_charge": -1.36}], "distances_across_the_defect_angstrom": {"Zn62–Zn52": 3.93, "Al133–Zn62": 3.99, "Zn60–Zn62": 4.01, "Al133–Zn52": 4.05, "Zn60–Zn52": 4.08, "Al133–Zn60": 4.34}, "new_bonds_angstrom": {"Al133–O222": 1.79, "Al148–O221": 2.01, "Al150–O224": 1.88, "Al170–O185": 2.09, "Al178–O215": 1.83}, "broken_bonds_angstrom": {"Al140–O215": 2.69, "Al150–O250": 2.83, "Al159–O185": 2.58, "Al178–O222": 2.78}, "largest_move_of_a_host_atom_angstrom": {"within 5 Å": 0.76, "beyond": 0.82}, "localised_orbitals": [{"eV": 3.72, "spin": "both", "filling": 0.0, "share_on_the_near_atoms": 0.38, "largest_shares": {"Zn62": 0.09, "Zn60": 0.06, "Zn52": 0.05, "O122": 0.02}}], "included_correction_for_periodic_images_eV": 0.18}], "passivated_in_HSE06": [{"charge": "+4", "net_spin_moment_mu_B": 0, "atoms": [{"atom": "H254", "bonds_angstrom": {"O250": 0.998}, "iao_charge": 0.35}, {"atom": "H255", "bonds_angstrom": {"O127": 0.975}, "iao_charge": 0.39}, {"atom": "Al133", "bonds_angstrom": {"O188": 1.729, "O214": 1.736, "O194": 1.759, "O222": 1.786}, "bond_angles_degrees": [91.8, 95.0, 103.9, 114.7, 119.2, 121.9], "iao_charge_in_the_clean_stack": 1.25}, {"atom": "Zn60", "bonds_angstrom": {"O100": 1.868, "O250": 1.898, "O187": 1.908}, "bond_angles_degrees": [109.7, 115.5, 132.2], "iao_charge": 1.48, "iao_charge_in_the_clean_stack": 1.5}, {"atom": "Zn62", "bonds_angstrom": {"O114": 1.866, "O98": 1.895, "O122": 1.912}, "bond_angles_degrees": [103.3, 121.5, 123.9], "iao_charge": 1.47, "iao_charge_in_the_clean_stack": 1.49}, {"atom": "Zn52", "bonds_angstrom": {"O96": 1.869, "O105": 1.886, "O110": 1.908}, "bond_angles_degrees": [114.0, 115.8, 126.3], "iao_charge": 1.43, "iao_charge_in_the_clean_stack": 1.46}, {"atom": "O127", "bonds_angstrom": {"H255": 0.975, "Al148": 1.824, "Al131": 1.9}, "bond_angles_degrees": [100.8, 124.6, 134.2], "iao_charge": -0.77, "iao_charge_in_the_clean_stack": -0.88}, {"atom": "Al155", "bonds_angstrom": {"O119": 1.703, "O186": 1.77, "O230": 1.789, "O219": 1.802}, "bond_angles_degrees": [87.1, 95.6, 101.6, 103.7, 110.6, 154.6], "iao_charge": 1.38, "iao_charge_in_the_clean_stack": 1.33}], "distances_across_the_defect_angstrom": {"Zn60–Zn62": 3.84, "Zn62–Zn52": 3.92, "Al133–Zn62": 3.94, "Al133–Zn52": 4.11, "Zn60–Zn52": 4.12, "Al133–Zn60": 4.35}, "new_bonds_angstrom": {"O127–H255": 0.98, "Al133–O222": 1.79, "Al148–O221": 1.96, "Al150–O224": 1.8, "Al170–O185": 2.04, "Al178–O215": 1.85, "O250–H254": 1.0}, "broken_bonds_angstrom": {"O127–Al155": 2.89, "Al140–O215": 2.84, "Al150–O250": 3.0, "Al159–O185": 2.62, "Al178–O222": 2.8}, "largest_move_of_a_host_atom_angstrom": {"within 5 Å": 1.0, "beyond": 0.56}, "included_correction_for_periodic_images_eV": 1.34, "near_atoms_angstrom": {"Zn60": [-2.1, 0.74, -0.28], "Zn62": [0.22, -2.32, -0.32], "Al133": [1.76, 0.66, 1.73], "O188": [2.38, -0.63, 0.75], "O194": [1.4, 2.21, 0.98], "O250": [-1.34, 2.48, -0.34], "Zn52": [1.45, 0.78, -2.36], "O122": [-1.67, -2.52, -0.1], "H254": [-1.34, 2.66, 0.65], "O187": [-2.9, -0.26, 1.14], "Zn61": [0.52, 3.17, -0.44], "O100": [-2.63, 0.04, -1.92], "O214": [0.99, 0.15, 3.2], "O98": [1.12, -2.54, -1.97], "O114": [1.42, -3.04, 0.92], "H255": [-1.54, 1.06, 2.95], "O96": [0.18, 0.08, -3.54], "Al154": [-2.6, -2.01, 1.43], "O110": [1.29, 2.67, -2.09], "O105": [3.12, 0.03, -1.94], "O206": [-1.29, 2.82, 2.31], "O127": [-1.68, 0.32, 3.56], "Zn42": [-1.68, 0.73, -3.55], "Zn48": [0.16, -1.91, -3.6], "O222": [3.37, 1.23, 2.27], "Al148": [-0.36, -0.74, 4.24], "Al131": [-3.18, -0.32, 4.54], "O219": [-0.25, 3.32, 4.78], "Al155": [-1.54, 2.36, 5.6], "O186": [-2.62, 0.98, 5.79], "O119": [-2.62, 3.67, 5.77], "O230": [-0.45, 2.26, 7.01]}}, {"charge": "+3", "net_spin_moment_mu_B": 1, "atoms": [{"atom": "H254", "bonds_angstrom": {"O250": 0.98}, "iao_charge": 0.36}, {"atom": "H255", "bonds_angstrom": {"O127": 0.977}, "iao_charge": 0.4}, {"atom": "Al133", "bonds_angstrom": {"O188": 1.73, "O214": 1.739, "O194": 1.759, "O222": 1.802}, "bond_angles_degrees": [91.3, 93.4, 101.3, 115.4, 120.1, 122.0], "iao_charge": 1.18, "iao_charge_in_the_clean_stack": 1.25}, {"atom": "Zn60", "bonds_angstrom": {"O100": 1.928, "O187": 2.001, "O250": 2.013}, "bond_angles_degrees": [101.2, 101.7, 113.2], "iao_charge": 1.23, "iao_charge_in_the_clean_stack": 1.5}, {"atom": "Zn62", "bonds_angstrom": {"O114": 1.919, "O98": 1.959, "O122": 2.023}, "bond_angles_degrees": [95.5, 111.5, 113.3], "iao_charge": 1.31, "iao_charge_in_the_clean_stack": 1.49}, {"atom": "Zn52", "bonds_angstrom": {"O96": 1.889, "O105": 1.909, "O110": 1.926}, "bond_angles_degrees": [111.2, 112.0, 122.5], "iao_charge": 1.39, "iao_charge_in_the_clean_stack": 1.46}, {"atom": "O127", "bonds_angstrom": {"H255": 0.977, "Al148": 1.827, "Al131": 1.898}, "bond_angles_degrees": [101.2, 124.6, 134.2], "iao_charge": -0.77, "iao_charge_in_the_clean_stack": -0.88}, {"atom": "Al155", "bonds_angstrom": {"O119": 1.705, "O186": 1.772, "O230": 1.798, "O219": 1.801}, "bond_angles_degrees": [86.9, 95.5, 101.2, 102.9, 110.1, 156.2], "iao_charge": 1.37, "iao_charge_in_the_clean_stack": 1.33}], "distances_across_the_defect_angstrom": {"Zn60–Zn62": 2.96, "Zn62–Zn52": 3.45, "Zn60–Zn52": 3.45, "Al133–Zn62": 3.61, "Al133–Zn52": 3.9, "Al133–Zn60": 3.9}, "new_bonds_angstrom": {"O127–H255": 0.98, "Al133–O222": 1.8, "Al148–O221": 1.97, "Al150–O224": 1.8, "Al170–O185": 2.12, "Al178–O215": 1.86, "O250–H254": 0.98}, "broken_bonds_angstrom": {"O127–Al155": 2.83, "Al140–O215": 2.83, "Al150–O250": 3.1, "Al159–O185": 2.49, "Al178–O222": 2.71}, "largest_move_of_a_host_atom_angstrom": {"within 5 Å": 1.02, "beyond": 0.48}, "hirshfeld_spins": {"Zn60": 0.29, "Zn62": 0.21, "Zn52": 0.07, "O122": 0.06}, "hyperfine_couplings_MHz": [{"atom": "Zn60", "isotope": "Zn-67", "isotropic": 316.5, "principal_values": [305.2, 305.6, 338.8]}, {"atom": "Zn62", "isotope": "Zn-67", "isotropic": 175.7, "principal_values": [166.7, 168.0, 192.4]}, {"atom": "O122", "isotope": "O-17", "isotropic": -53.2, "principal_values": [-71.9, -44.0, -43.8]}, {"atom": "O100", "isotope": "O-17", "isotropic": -25.2, "principal_values": [-36.6, -19.6, -19.3]}], "localised_orbitals": [{"eV": 0.66, "spin": "up", "filling": 1.0, "share_on_the_near_atoms": 0.71, "largest_shares": {"Zn60": 0.28, "Zn62": 0.2, "Zn52": 0.06, "O122": 0.06}}, {"eV": 2.21, "spin": "down", "filling": 0.0, "share_on_the_near_atoms": 0.63, "largest_shares": {"Zn60": 0.22, "Zn62": 0.17, "Zn52": 0.08, "O122": 0.05}}], "included_correction_for_periodic_images_eV": 0.67}, {"charge": "+2", "net_spin_moment_mu_B": 0, "atoms": [{"atom": "H254", "bonds_angstrom": {"Zn60": 1.773, "Zn62": 1.858}, "bond_angles_degrees": [123.6], "iao_charge": -0.58}, {"atom": "H255", "bonds_angstrom": {"O206": 1.001}, "iao_charge": 0.39}, {"atom": "Al133", "bonds_angstrom": {"O188": 1.733, "O214": 1.736, "O194": 1.764, "O222": 1.793}, "bond_angles_degrees": [92.1, 93.1, 100.5, 115.1, 119.4, 123.1], "iao_charge_in_the_clean_stack": 1.25}, {"atom": "Zn60", "bonds_angstrom": {"H254": 1.773, "O100": 1.948, "O187": 2.002, "O250": 2.016}, "bond_angles_degrees": [100.4, 106.0, 108.4, 112.1, 113.0, 115.6], "iao_charge": 1.45, "iao_charge_in_the_clean_stack": 1.5}, {"atom": "Zn62", "bonds_angstrom": {"H254": 1.858, "O114": 1.922, "O98": 1.966, "O122": 2.015}, "bond_angles_degrees": [94.9, 97.7, 109.7, 110.9, 111.9, 131.9], "iao_charge": 1.47, "iao_charge_in_the_clean_stack": 1.49}, {"atom": "Zn52", "bonds_angstrom": {"O96": 1.906, "O105": 1.92, "O110": 1.932}, "bond_angles_degrees": [110.1, 112.8, 118.6], "iao_charge": 1.44, "iao_charge_in_the_clean_stack": 1.46}, {"atom": "Al140", "bonds_angstrom": {"O243": 1.74, "O220": 1.757, "O234": 1.767, "O123": 1.771}, "bond_angles_degrees": [88.4, 98.8, 109.0, 113.0, 113.3, 125.8], "iao_charge": 1.35, "iao_charge_in_the_clean_stack": 1.33}, {"atom": "O215", "bonds_angstrom": {"Al167": 1.799, "Al148": 1.837, "Al178": 1.845}, "bond_angles_degrees": [89.8, 94.7, 138.3], "iao_charge": -0.91, "iao_charge_in_the_clean_stack": -0.91}], "distances_across_the_defect_angstrom": {"Zn60–Zn62": 3.2, "Zn62–Zn52": 3.32, "Zn60–Zn52": 3.43, "Al133–Zn62": 3.58, "Al133–Zn52": 3.82, "Al133–Zn60": 3.95}, "new_bonds_angstrom": {"Zn60–H254": 1.77, "Zn62–H254": 1.86, "Al133–O222": 1.79, "Al148–O221": 1.95, "Al170–O185": 2.06, "Al178–O215": 1.85, "O206–H255": 1.0}, "broken_bonds_angstrom": {"Al140–O215": 2.78, "Al159–O185": 2.6, "Al178–O222": 2.66}, "largest_move_of_a_host_atom_angstrom": {"within 5 Å": 0.75, "beyond": 0.55}, "included_correction_for_periodic_images_eV": 0.24}, {"charge": "+1", "net_spin_moment_mu_B": 1, "atoms": [{"atom": "H254", "bonds_angstrom": {"Zn52": 1.815}, "iao_charge": -0.33}, {"atom": "H255", "bonds_angstrom": {"Zn62": 1.815}, "iao_charge": -0.3}, {"atom": "Al133", "bonds_angstrom": {"O188": 1.738, "O214": 1.738, "O194": 1.751, "O222": 1.802}, "bond_angles_degrees": [91.0, 92.5, 99.7, 115.9, 117.6, 124.8], "iao_charge": 1.25, "iao_charge_in_the_clean_stack": 1.25}, {"atom": "Zn60", "bonds_angstrom": {"O100": 1.943, "O250": 1.955, "O187": 1.974}, "bond_angles_degrees": [100.6, 109.3, 124.7], "iao_charge": 1.5, "iao_charge_in_the_clean_stack": 1.5}, {"atom": "Zn62", "bonds_angstrom": {"H255": 1.815, "O114": 1.884, "O98": 1.962, "O122": 1.989}, "bond_angles_degrees": [90.9, 95.6, 110.7, 118.1, 119.3, 124.0], "iao_charge": 1.48, "iao_charge_in_the_clean_stack": 1.49}, {"atom": "Zn52", "bonds_angstrom": {"H254": 1.815, "O96": 1.937, "O110": 1.943, "O105": 1.947}, "bond_angles_degrees": [99.1, 101.1, 111.7, 113.0, 114.8, 115.7], "iao_charge": 1.4, "iao_charge_in_the_clean_stack": 1.46}, {"atom": "Al140", "bonds_angstrom": {"O243": 1.741, "O234": 1.752, "O220": 1.757, "O123": 1.763}, "bond_angles_degrees": [88.5, 98.0, 106.6, 113.6, 114.6, 125.7], "iao_charge": 1.35, "iao_charge_in_the_clean_stack": 1.33}, {"atom": "O215", "bonds_angstrom": {"Al167": 1.802, "Al148": 1.842, "Al178": 1.853}, "bond_angles_degrees": [89.8, 93.5, 134.6], "iao_charge": -0.91, "iao_charge_in_the_clean_stack": -0.91}], "distances_across_the_defect_angstrom": {"Zn60–Zn62": 3.44, "Zn60–Zn52": 3.51, "Zn62–Zn52": 3.52, "Al133–Zn62": 3.61, "Al133–Zn52": 3.81, "Al133–Zn60": 4.06}, "new_bonds_angstrom": {"Zn52–H254": 1.81, "Zn62–H255": 1.81, "Al133–O222": 1.8, "Al178–O215": 1.85}, "broken_bonds_angstrom": {"Al140–O215": 2.69, "Al178–O222": 2.68}, "largest_move_of_a_host_atom_angstrom": {"within 5 Å": 0.77, "beyond": 0.43}, "hirshfeld_spins": {"H255": 0.21, "H254": 0.2, "Zn52": 0.15, "Zn62": 0.11}, "hyperfine_couplings_MHz": [{"atom": "H255", "isotope": "H-1", "isotropic": 508.8, "principal_values": [503.5, 506.4, 516.4]}, {"atom": "H254", "isotope": "H-1", "isotropic": 492.3, "principal_values": [483.2, 487.1, 506.7]}, {"atom": "Zn52", "isotope": "Zn-67", "isotropic": 99.9, "principal_values": [87.6, 88.3, 123.8]}, {"atom": "Zn62", "isotope": "Zn-67", "isotropic": 70.8, "principal_values": [63.3, 64.2, 85.0]}], "localised_orbitals": [{"eV": 0.81, "spin": "up", "filling": 1.0, "share_on_the_near_atoms": 0.93, "largest_shares": {"H255": 0.27, "H254": 0.27, "Zn52": 0.08, "Zn62": 0.05}}, {"eV": 2.94, "spin": "down", "filling": 0.0, "share_on_the_near_atoms": 0.86, "largest_shares": {"H255": 0.25, "H254": 0.24, "Zn52": 0.09, "Zn62": 0.06}}], "included_correction_for_periodic_images_eV": 0.03}, {"charge": "0", "net_spin_moment_mu_B": 0, "atoms": [{"atom": "H254", "bonds_angstrom": {"Zn52": 1.715, "Zn62": 1.765}, "bond_angles_degrees": [128.0], "iao_charge": -0.61}, {"atom": "H255", "bonds_angstrom": {"Al133": 1.685, "Zn60": 1.838}, "bond_angles_degrees": [140.8], "iao_charge": -0.39}, {"atom": "Al133", "bonds_angstrom": {"H255": 1.685, "O194": 1.76, "O214": 1.77, "O188": 1.771}, "bond_angles_degrees": [95.9, 102.8, 109.7, 112.5, 114.5, 118.9], "iao_charge": 1.11, "iao_charge_in_the_clean_stack": 1.25}, {"atom": "Zn60", "bonds_angstrom": {"H255": 1.838, "O187": 2.0, "O250": 2.007, "O100": 2.039}, "bond_angles_degrees": [86.8, 93.5, 99.8, 109.0, 120.2, 146.5], "iao_charge": 1.49, "iao_charge_in_the_clean_stack": 1.5}, {"atom": "Zn62", "bonds_angstrom": {"H254": 1.765, "O114": 1.915, "O98": 1.98, "O122": 2.009}, "bond_angles_degrees": [94.3, 95.9, 102.4, 109.2, 114.8, 138.7], "iao_charge": 1.46, "iao_charge_in_the_clean_stack": 1.49}, {"atom": "Zn52", "bonds_angstrom": {"H254": 1.715, "O96": 1.961, "O105": 1.964, "O110": 1.969}, "bond_angles_degrees": [91.3, 107.7, 108.0, 113.8, 115.4, 119.9], "iao_charge": 1.42, "iao_charge_in_the_clean_stack": 1.46}], "distances_across_the_defect_angstrom": {"Zn62–Zn52": 3.13, "Zn60–Zn62": 3.17, "Al133–Zn60": 3.32, "Zn60–Zn52": 3.32, "Al133–Zn62": 3.4, "Al133–Zn52": 3.6}, "new_bonds_angstrom": {"Zn52–H254": 1.72, "Zn60–H255": 1.84, "Zn62–H254": 1.76, "Al133–H255": 1.69}, "largest_move_of_a_host_atom_angstrom": {"within 5 Å": 0.32, "beyond": 0.26}, "localised_orbitals": [{"eV": 0.01, "spin": "both", "filling": 1.0, "share_on_the_near_atoms": 0.6, "largest_shares": {"H254": 0.13, "H255": 0.11, "O96": 0.07, "O98": 0.07}}], "included_correction_for_periodic_images_eV": 0.0}], "hydrogen's_vibrations_in_r²SCAN": {"charge": "+2", "stretches_with_only_that_bond's_atoms_moving_per_cm": [{"bond": "O206–H255", "length_angstrom": 1.009, "with_H": {"harmonic": 2871, "anharmonic_fundamental": 2380}, "with_D": {"harmonic": 2090, "anharmonic_fundamental": 1843}}], "harmonic_modes_of_its_H_with_all_other_atoms_held_per_cm": [528, 877, 914, 1280, 1288, 2775], "their_zero_point_energy_eV": {"H": 0.475, "D": 0.336}}, "higher_forms_with_the_passivant": {"charge +4": {"HSE06": [{"eV_higher": 0.1, "net_spin_moment_mu_B": 0, "new_bonds_angstrom": {"Zn61–O206": 2.03, "O110–H254": 0.99, "O127–H255": 0.97, "Al133–O222": 1.79, "Al148–O221": 1.96, "Al150–O224": 1.82, "Al170–O185": 2.03, "Al178–O215": 1.86}, "broken_bonds_angstrom": {"Zn61–O110": 2.96, "O127–Al155": 2.87, "Al140–O215": 2.89, "Al150–O250": 3.4, "Al159–O185": 2.63, "Al178–O222": 2.73}}, {"eV_higher": 0.16, "net_spin_moment_mu_B": 0, "new_bonds_angstrom": {"Zn58–O222": 2.27, "Zn61–O206": 2.07, "Zn62–O188": 2.16, "O110–H254": 0.99, "O127–H255": 0.96, "Al133–O222": 1.8, "Al148–O221": 1.95, "Al150–O224": 1.82, "Al170–O185": 2.04, "Al178–O215": 1.84}, "broken_bonds_angstrom": {"Zn58–O188": 2.8, "Zn61–O110": 2.98, "O127–Al155": 2.86, "Al140–O215": 2.82, "Al150–O250": 3.44, "Al159–O185": 2.64, "Al178–O222": 3.1}}], "r²SCAN": [{"eV_higher": 0.11, "net_spin_moment_mu_B": 0, "new_bonds_angstrom": {"Zn61–O206": 2.04, "O110–H254": 1.0, "O127–H255": 0.97, "Al133–O222": 1.79, "Al148–O221": 1.96, "Al150–O224": 1.83, "Al170–O185": 2.03, "Al178–O215": 1.86}, "broken_bonds_angstrom": {"Zn61–O110": 2.96, "O127–Al155": 2.83, "Al140–O215": 2.88, "Al150–O250": 3.4, "Al159–O185": 2.65, "Al178–O222": 2.74}}, {"eV_higher": 0.16, "net_spin_moment_mu_B": 0, "new_bonds_angstrom": {"Zn58–O222": 2.28, "Zn61–O206": 2.06, "Zn62–O188": 2.15, "O110–H254": 0.99, "O127–H255": 0.97, "Al133–O222": 1.8, "Al148–O221": 1.96, "Al150–O224": 1.83, "Al170–O185": 2.04, "Al178–O215": 1.85}, "broken_bonds_angstrom": {"Zn58–O188": 2.8, "Zn61–O110": 2.99, "O127–Al155": 2.81, "Al140–O215": 2.81, "Al150–O250": 3.45, "Al159–O185": 2.65, "Al178–O222": 3.1}}, {"eV_higher": 0.67, "net_spin_moment_mu_B": 0, "new_bonds_angstrom": {"Zn62–O188": 2.17, "O127–H255": 1.0, "Al133–O222": 1.78, "Al148–O221": 1.94, "Al150–O224": 2.09, "Al170–O185": 2.03, "Al178–O215": 1.84, "O194–H254": 0.98}, "broken_bonds_angstrom": {"Zn58–O188": 2.79, "Zn61–O194": 2.33, "O127–Al155": 2.92, "Al140–O215": 2.75, "Al159–O185": 2.65, "Al178–O222": 3.1}}, {"eV_higher": 1.12, "net_spin_moment_mu_B": 0, "new_bonds_angstrom": {"Al133–O222": 1.78, "Al148–O221": 1.97, "Al150–O224": 1.8, "Al170–O185": 2.02, "Al178–O215": 1.82, "O194–H254": 0.98, "O206–H255": 0.99}, "broken_bonds_angstrom": {"Zn61–O194": 2.63, "Al140–O215": 2.73, "Al150–O250": 2.8, "Al159–O185": 2.7, "Al178–O222": 2.89}}, {"eV_higher": 1.28, "net_spin_moment_mu_B": 0, "new_bonds_angstrom": {"Zn62–O188": 2.11, "O127–H254": 0.98, "Al133–O222": 1.77, "Al148–O221": 1.79, "Al170–O185": 2.04, "Al178–O215": 1.83, "O214–H255": 0.98}, "broken_bonds_angstrom": {"Zn58–O188": 3.03, "O127–Al155": 2.94, "Al140–O215": 2.99, "Al148–O214": 2.5, "Al159–O185": 2.64, "Al178–O222": 3.18}}]}, "charge +3": {"HSE06": [{"eV_higher": 0.36, "net_spin_moment_mu_B": 1, "new_bonds_angstrom": {"Zn61–O206": 2.03, "O110–H254": 0.99, "O127–H255": 0.97, "Al133–O222": 1.81, "Al148–O221": 1.98, "Al150–O224": 1.83, "Al170–O185": 2.09, "Al178–O215": 1.88}, "broken_bonds_angstrom": {"Zn61–O110": 2.95, "O127–Al155": 2.9, "Al140–O215": 2.89, "Al150–O250": 3.41, "Al159–O185": 2.51, "Al178–O222": 2.59}}], "r²SCAN": [{"eV_higher": 0.38, "net_spin_moment_mu_B": 1, "new_bonds_angstrom": {"Zn61–O206": 2.03, "O110–H254": 1.0, "O127–H255": 0.98, "Al133–O222": 1.81, "Al148–O221": 1.97, "Al150–O224": 1.83, "Al170–O185": 2.09, "Al178–O215": 1.88}, "broken_bonds_angstrom": {"Zn61–O110": 2.96, "O127–Al155": 2.88, "Al140–O215": 2.87, "Al150–O250": 3.41, "Al159–O185": 2.53, "Al176–O207": 2.44, "Al178–O222": 2.63}}]}, "charge +2": {"r²SCAN": [{"eV_higher": 0.38, "net_spin_moment_mu_B": 0, "new_bonds_angstrom": {"Zn52–Zn60": 2.68, "Zn52–Zn62": 2.78, "Zn60–Zn62": 2.58, "O127–H255": 0.99, "Al133–O222": 1.82, "Al148–O221": 2.04, "Al150–O224": 1.82, "Al178–O215": 1.9, "O250–H254": 0.98}, "broken_bonds_angstrom": {"O127–Al155": 2.89, "Al140–O215": 2.81, "Al150–O250": 3.16, "Al176–O207": 2.67, "Al178–O222": 2.58}}, {"eV_higher": 0.97, "net_spin_moment_mu_B": 0, "new_bonds_angstrom": {"Zn52–Zn60": 2.66, "Zn52–Zn62": 2.65, "Zn60–Zn62": 2.64, "Zn61–O206": 2.03, "O110–H254": 0.99, "O127–H255": 0.99, "Al133–O222": 1.85, "Al150–O224": 1.84, "Al178–O215": 2.0}, "broken_bonds_angstrom": {"Zn61–O110": 2.97, "O127–Al155": 2.93, "Al140–O215": 2.92, "Al150–O250": 3.39, "Al176–O207": 2.69}}, {"eV_higher": 1.02, "net_spin_moment_mu_B": 0, "new_bonds_angstrom": {"Zn60–H254": 1.84, "Zn62–H254": 1.83, "Al133–O222": 1.78, "Al146–O209": 2.12, "Al148–O221": 1.94, "Al170–O185": 2.03, "Al178–O215": 1.8, "O214–H255": 0.99}, "broken_bonds_angstrom": {"Al140–O215": 3.05, "Al152–O222": 2.68, "Al159–O185": 2.62, "Al178–O214": 3.18}}, {"net_spin_moment_mu_B": 0, "new_bonds_angstrom": {"Zn52–Zn60": 2.76, "Zn60–Zn62": 2.8, "Al133–O222": 1.78, "Al148–O221": 2.01, "Al178–O215": 1.84, "O188–H255": 0.97, "O206–H254": 1.0}, "broken_bonds_angstrom": {"Zn58–O188": 2.34, "Al140–O215": 2.76, "Al178–O222": 2.8}}, {"eV_higher": 1.35, "net_spin_moment_mu_B": 0, "new_bonds_angstrom": {"Zn60–H255": 1.76, "Al133–O222": 1.79, "Al178–O215": 1.83, "O188–H254": 0.99}, "broken_bonds_angstrom": {"Zn58–O188": 2.84, "Al140–O215": 2.65, "Al178–O222": 3.1}}, {"eV_higher": 1.46, "net_spin_moment_mu_B": 0, "new_bonds_angstrom": {"Zn60–H255": 1.75, "Zn62–H255": 1.8, "Al133–O222": 1.78, "Al148–O221": 2.04, "Al178–O215": 1.84, "O194–H254": 0.98}, "broken_bonds_angstrom": {"Al140–O215": 2.71, "Al178–O222": 2.8}}, {"eV_higher": 1.74, "net_spin_moment_mu_B": 0, "new_bonds_angstrom": {"Zn60–H255": 1.75, "Zn62–H255": 1.78, "O96–H254": 0.98, "Al133–O222": 1.8, "Al178–O215": 1.85}, "broken_bonds_angstrom": {"Zn34–O96": 2.8, "Al140–O215": 2.67, "Al178–O222": 2.77}}, {"eV_higher": 2.2, "net_spin_moment_mu_B": 0, "new_bonds_angstrom": {"Zn58–O222": 2.23, "Zn62–O188": 2.15, "Al133–O222": 1.8, "Al178–O215": 1.83, "H254–H255": 0.76}, "broken_bonds_angstrom": {"Zn58–O188": 2.79, "Al140–O215": 2.64, "Al178–O222": 3.12}}, {"eV_higher": 2.25, "net_spin_moment_mu_B": 0, "new_bonds_angstrom": {"Zn52–Zn60": 2.59, "Zn52–Zn62": 2.78, "Zn60–Zn62": 2.73, "Al133–O222": 1.79, "Al148–O221": 2.02, "Al178–O215": 1.85, "O187–H255": 1.0, "O194–H254": 0.98}, "broken_bonds_angstrom": {"Zn60–O187": 2.61, "Al140–O215": 2.82, "Al178–O222": 2.69}}, {"eV_higher": 2.6, "net_spin_moment_mu_B": 0, "new_bonds_angstrom": {"Zn52–Zn60": 2.73, "Zn52–Zn62": 2.76, "Zn60–Zn62": 2.82, "Al133–O222": 1.76, "Al148–O221": 2.03, "Al178–O215": 1.83, "O188–H254": 0.98, "O194–H255": 0.99}, "broken_bonds_angstrom": {"Zn58–O188": 2.36, "Al140–O215": 2.69, "Al178–O222": 2.91}}]}, "charge +1": {"r²SCAN": [{"eV_higher": 0.23, "net_spin_moment_mu_B": 1, "new_bonds_angstrom": {"Zn52–H254": 1.7, "Zn60–H255": 1.75, "Zn62–H254": 1.73, "Al133–O222": 2.18, "Al133–H255": 1.76}}]}, "charge 0": {"HSE06": [{"eV_higher": 0.04, "net_spin_moment_mu_B": 0, "new_bonds_angstrom": {"Zn52–H254": 1.67, "Zn60–O127": 2.05, "Zn60–O206": 1.96, "Zn60–H255": 1.64, "Zn62–H254": 1.69, "Al133–O222": 1.99, "Al133–H255": 1.75, "Al146–O209": 2.07}, "broken_bonds_angstrom": {"Zn60–O100": 4.31, "Zn60–O250": 3.16, "Al164–O209": 2.53}}], "r²SCAN": [{"eV_higher": 0.05, "net_spin_moment_mu_B": 0, "new_bonds_angstrom": {"Zn52–H254": 1.65, "Zn60–O127": 2.05, "Zn60–O206": 1.95, "Zn60–H255": 1.63, "Zn62–H254": 1.68, "Al133–O222": 1.99, "Al133–H255": 1.75, "Al146–O209": 2.08, "Al178–O246": 2.17}, "broken_bonds_angstrom": {"Zn60–O100": 4.3, "Zn60–O250": 3.15, "Al164–O209": 2.53}}]}}, "run_times": ["r²SCAN relaxation in our DFT code, 53 runs (253 to 254 atoms): 65 to 474 s each on 16 vCPUs (AMD EPYC, AMD EPYC 9755, Intel Xeon).", "search of the defect's forms with the learned potential PET-MAD, 6 runs (252 to 254 atoms): 270 to 347 s each on 16 vCPUs (AMD EPYC, Intel Xeon).", "r²SCAN single point with a search for lower states in our DFT code, 7 runs (253 to 254 atoms): 106 to 646 s each on 16 vCPUs (AMD EPYC, Intel Xeon).", "r²SCAN rough single points on the proposed forms in our DFT code, 15 runs (252 to 254 atoms): 44 to 157 s each on 16 vCPUs (AMD EPYC, AMD EPYC 9R45, Intel Xeon, Intel Xeon 6975P-C).", "r²SCAN relaxation in our DFT code, 56 runs (252 to 254 atoms): 10 to 58 s each on one H100.", "relaxations with a learned potential, and not DFT, 18 runs (252 to 254 atoms): 7 to 29 s each on one shared H100.", "r²SCAN single point with a search for lower states in our DFT code, 8 runs (252 to 254 atoms): 11 to 16 s each on one H100.", "HSE06 relaxation in our DFT code, 6 runs (253 to 254 atoms): 237 to 936 s each on 16 vCPUs (AMD EPYC, Intel Xeon, Intel Xeon 6975P-C).", "HSE06 single point with a search for lower states in our DFT code (253 atoms): 45 s on one H200.", "HSE06 relaxation in our DFT code, 14 runs (252 to 254 atoms): 13 to 29 s each on one H100.", "HSE06 single point with a search for lower states in our DFT code, 11 runs (252 to 254 atoms): 33 to 50 s each on one H100.", "HISS single point with a search for lower states in our DFT code, 8 runs (252 to 254 atoms): 46 to 83 s each on one H100.", "HISS single point with a search for lower states in our DFT code (253 atoms): 56 s on one H200.", "TASK single point with a search for lower states in our DFT code, 8 runs (252 to 254 atoms): 11 to 15 s each on one H100.", "TASK single point with a search for lower states in our DFT code (253 atoms): 144 s on 16 vCPUs (AMD EPYC).", "r²SCAN displacements of hydrogen in our DFT code (254 atoms): 907 s on 16 vCPUs (AMD EPYC 9755).", "HSE06 single point with a search for lower states in our DFT code, 3 runs (254 atoms): 649 to 1,034 s each on 32 vCPUs (AMD EPYC, AMD EPYC 9755)."]}